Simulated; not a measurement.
{"formula": "Mg", "space_group": "P6_3/mmc", "property": "relaxed structure and ground state", "method": {"name": "MS2", "program": "VASP 6.6.1", "in_general": "The crystal is relaxed with density functional theory in VASP, a plane-wave PAW code, using MS2, a meta-GGA functional, with spin. DFT starts from a learned potential's guess (PET-MAD or PET-OMat) where that lies near the starting structure, and from the starting structure too where the guess goes far. A few collinear magnetic orders are tried wherever a moment survives, and the relaxation keeps the starting symmetry unless such an order lowers it. All this is at 0 K, for perfectly ordered crystals, without zero-point energy, spin–orbit coupling, a Hubbard U or long-range dispersion forces. VASP gives the energies, forces and stresses, and our own optimiser moves the atoms and the cell, with the stress corrected for the finite cutoff. In our tests, runs on one structure settled in states up to 0.17 eV per atom apart, and volumes were up to 8% too small."}, "values": {"volume_Å3_per_atom": 22.5, "density_g_per_cm3": 1.79, "formation_energy_eV_per_atom": 0.0, "band_gap_eV": 0.0, "magnetic_order": "none"}, "structure": {"cell": {"a": 3.153, "c": 5.228}, "sites": [["Mg", "2c", "1/3", "2/3", 0.25]], "relaxed_in": "MS2", "starting_structure": "a measured one from the Crystallography Open Database", "before_relaxation": {"space_group": "P6_3/mmc", "cell": {"a": 3.209, "c": 5.21}, "sites": [["Mg", "2c", "1/3", "2/3", 0.25]]}}, "measured": ["Measured at 298 K: a = 3.209 Å and c = 5.210 Å (Straumanis, Journal of Applied Physics, 1949; COD 9012001). The relaxed volume is 3.1% smaller."], "notes_on_the_results": {"notes": ["Relaxed Mg: space group P6_3/mmc, 2 atoms in the primitive cell, 22.50 Å³ per atom, 1.79 g/cm³", "Neighbours: Mg has 12 Mg (6 at 3.15 and 6 at 3.19 Å) [anticuboctahedron].", "Formation energy: 0.000 eV per atom, from hcp Mg (space group P6_3/mmc).", "Magnetism: no moments survive from a start with parallel spins.", "Band gap (MS2): none, so it is a metal. The density of states at the Fermi level, averaged over about 0.1 eV, is 0.35 per eV per atom."]}, "run_times": {"this_calculation": ["VASP, MS2 single point (2 atoms, 144 k-points, spin-polarised, light settings): 13 s on 4 vCPUs (AMD EPYC).", "The learned potential PET-OMat, finite-difference Hessian to precondition DFT's relaxation, 2 runs (2 atoms): 8 to 9 s each on 4 vCPUs.", "VASP, MS2 relaxation (2 atoms, 1,352 k-points, 3 steps): 33 s on 4 vCPUs (AMD EPYC).", "VASP, MS2 relaxation (2 atoms, 3,179 k-points, 5 steps): 66 s on 16 vCPUs (Intel Xeon).", "VASP, MS2 single point with band energies (2 atoms, 1,176 k-points, bands at 218 k-points): 43 s on 4 vCPUs (Intel Xeon).", "Together these used 25 vCPU-minutes."]}}